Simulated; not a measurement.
{"material": "amorphous Sc₂O₃", "defect": "interstitial Ag", "method": "These results are calculated by density functional theory, in the hybrid HSE06 unless a key names another functional. The film is modelled by 6 periodic cells, with no surface, which were chosen from 11 for a low energy and a wide gap. First the learned potential PET-MAD-S 1.6 quenched them from the melt at about 300 K/ps, with springs to keep hot anions from pairing. r²SCAN then aged each by keeping whichever of over 100 local disturbances lowered it, and r²SCAN+rVV10 relaxed it to zero stress. Plain r²SCAN then relaxed its atoms once more. Each site is a random hollow of a cell. The film only relaxes about the defect, and isn't melted or annealed with it, so an impurity that was there during growth may be bonded otherwise. The search can move the defect by a bond or more, and to another place at each charge. Our plane-wave PAW DFT code relaxed each charge at fixed volume and spin, first in r²SCAN (500 eV) from distorted starts and from the neighbouring charges' structures, and then in HSE06 (450 eV) from the best of those, at Γ. Spin–orbit coupling and zero-point motion are left out. Charged cells have Kumagai and Oba's correction, and vertical levels that of Gake et al., both in our own code, with the film's dielectric constants from perturbation theory in r²SCAN, at Γ in one to three of its cells.", "known_error": "In our tests, mostly on vacancies, H and main-group guests in oxides and nitrides, a site's thermodynamic level in HSE06 moved by 0.05 eV in VASP at the same structures (root mean square), by 0.2 in a cell four times as large, and by 0.2 with 60% more starts, which moved a mean of six sites by 0.1. Most hardly moved, and a few by 1 eV or more. Those starts moved HSE06's vertical levels by 0.4 eV, and formation energies in both HSE06 and r²SCAN by 0.2, apart from two sites in Si₃N₄. Where we compared them, HSE06's gaps of such cells lay from about 1.5 eV under measured ones (SiO₂ and AlN) to about 1 over (Nb₂O₅), so whether a level near an edge is in a real film's gap isn't settled.", "check_against_measurements": "In HSE06, eleven vertical levels in amorphous oxides were 0.9 eV from measured absorption, photoemission and detrapping energies (root mean square), which misses our bar of 0.6, though an absorption also has the attraction that these leave out. The error in a change was 1.2 eV, against 2.1 for predicting none. HSE06's thermodynamic levels in two silicate glasses failed against redox potentials in melts: under 80% of pairs were in order, and changes were worse than predicting none. A melt compensates each charge and these cells don't, and the errors follow the defect's charge, by about 1 eV for each unit.", "definitions": "A level is the Fermi level at which two relaxed charges are equal in energy, whatever barrier lies between them. A vertical level keeps the atoms of its first charge, and has no attraction between electron and hole. Each method's edges are its own highest filled and lowest empty levels of the same cell with nothing added. They can be tail states, and they and the film's own traps can lie on the miscoordinated atoms that a fast quench leaves. U is the level at which a charge gains an electron less that at which it loses one. It is given only at sites where every carrier is on or beside the defect, and the spin on the Ag changes in both steps with no bond between anions made or broken, so its mean needn't be the difference of the mean levels. A carrier counts as spread if under about half of it lies in a sphere of 15 atoms' volume. So small a cell can't hold a shallow, hydrogen-like state. A state with no unpaired electron is spin-restricted. Each method has its own state of each charge, which is the lowest that it found, except that one with a spread carrier has to be 0.7 eV lower to count, and one with a carrier trapped elsewhere 0.5 eV. Charges that weren't tried can be lower, as the film itself can trap further carriers. A bond is any contact within 0.45 Å of the covalent radii's sum that no third atom bridges at over 80°. Formation energies have the Fermi level at the method's own valence edge, and exchange atoms with fcc Ag. They leave out what the glass itself gained, where undoing the defect shows a gain. If the Ag held all the change, its formal valence would be the charge. An atom's spin or share is that in its Voronoi cell.", "charges_tried": ["+3", "+2", "+1", "0", "−1"], "site": "4 of 6", "place_angstrom": [0.45, 6.93, 8.8], "the_host_cells_atoms_by_number_of_bonds_in_r2scan": {"O": {"3": 13, "4": 43, "5": 7}, "Sc": {"5": 8, "6": 32, "7": 2}}, "structure_before_relaxing_made_from_the_r2scan_host": {"lattice_angstrom": [[11.027, -0.122, -0.189], [-0.12, 10.62, 0.17], [-0.19, 0.171, 10.776]], "positions_angstrom": {"O1": [2.89, 3.08, 10.77], "O2": [1.71, 7.63, 6.31], "O3": [9.1, 9.19, 2.52], "O4": [2.95, 7.36, 9.34], "O5": [10.65, 0.15, 7.75], "O6": [8.34, 1.77, 1.38], "O7": [5.42, 10.42, 2.35], "O8": [5.38, 1.63, 0.07], "O9": [8.6, 3.64, 9.01], "O10": [4.48, 5.34, 0.27], "O11": [9.45, 4.36, 0.92], "O12": [4.14, 10.11, 10.25], "O13": [6.62, 3.95, 1.01], "O14": [6.63, 7.41, 5.62], "O15": [5.94, 8.07, 9.3], "O16": [0.76, 5.6, 4.47], "O17": [7.19, 2.51, 3.78], "O18": [2.58, 1.16, 2.16], "O19": [5.64, 10.41, 7.6], "O20": [5.43, 2.51, 8.28], "O21": [4.78, 2.36, 5.37], "O22": [0.58, 3.05, 1.67], "O23": [3.97, 7.84, 4.57], "O24": [7.42, 6.65, 0.58], "O25": [2.36, 10.09, 7.26], "O26": [10.72, 2.45, 6.21], "O27": [9.4, 1.03, 9.89], "O28": [2.3, 2.55, 6.88], "O29": [0.96, 5.65, 10.34], "O30": [1.84, 0.39, 9.85], "O31": [2.12, 5.39, 2.17], "O32": [0.4, 8.61, 9.09], "O33": [4.26, 7.55, 1.46], "O34": [9.73, 8.74, -0.01], "O35": [9.16, 7.34, 4.22], "O36": [3.1, 5.13, 5.84], "O37": [6.96, 10.06, 10.73], "O38": [10.52, 9.24, 5.62], "O39": [3.54, 4.68, 8.58], "O40": [1.35, 8.22, 3.77], "O41": [11.09, 0.06, 1.25], "O42": [9.83, 6.76, 6.66], "O43": [10.41, 6.72, 1.72], "O44": [6.25, 4.98, 9.05], "O45": [6.51, 7.95, 2.59], "O46": [0.88, 5.03, 7.56], "O47": [1.72, 0.42, 4.64], "O48": [4.54, 7.12, 7.3], "O49": [4.6, 2.7, 2.71], "O50": [0.0, 3.03, 9.31], "O51": [5.93, 4.58, 6.08], "O52": [9.88, 0.93, 3.95], "O53": [4.34, 10.42, 4.97], "O54": [9.8, 3.81, 3.63], "O55": [8.12, 8.81, 7.96], "O56": [1.45, 8.19, 0.75], "O57": [7.37, 5.39, 3.35], "O58": [1.94, 3.0, 3.96], "O59": [8.65, 4.44, 6.41], "O60": [4.61, 5.44, 3.57], "O61": [9.11, 6.43, 9.35], "O62": [7.87, 1.87, 6.7], "O63": [7.07, 10.08, 5.03], "Sc64": [2.46, 9.35, 9.08], "Sc65": [-0.14, 10.44, 10.15], "Sc66": [5.54, 8.98, 0.95], "Sc67": [8.99, 9.73, 4.45], "Sc68": [4.95, 6.31, 5.55], "Sc69": [5.68, 6.03, 1.89], "Sc70": [2.48, 6.34, 7.51], "Sc71": [3.37, 0.88, 0.34], "Sc72": [5.64, 3.76, 4.16], "Sc73": [2.7, 3.39, 2.0], "Sc74": [1.22, 3.93, 5.71], "Sc75": [6.25, 1.68, 1.88], "Sc76": [0.05, 4.94, 2.54], "Sc77": [2.6, 6.38, 3.9], "Sc78": [10.13, 2.63, 0.06], "Sc79": [8.93, -0.09, 0.85], "Sc80": [6.15, 0.87, 5.85], "Sc81": [5.58, 9.08, 4.0], "Sc82": [7.86, 8.22, 9.87], "Sc83": [9.63, 1.86, 7.99], "Sc84": [1.66, 4.04, 9.36], "Sc85": [8.2, 3.71, 2.39], "Sc86": [0.03, 7.37, 5.23], "Sc87": [7.08, 3.67, 7.59], "Sc88": [2.77, 6.6, 0.54], "Sc89": [10.04, 8.7, 7.46], "Sc90": [0.25, 8.77, 2.19], "Sc91": [6.23, 8.53, 7.34], "Sc92": [-0.27, 7.25, 10.59], "Sc93": [9.09, 2.5, 4.99], "Sc94": [2.58, 9.24, 5.36], "Sc95": [3.46, 1.41, 4.06], "Sc96": [4.05, 3.46, 6.97], "Sc97": [4.89, 3.71, 10.18], "Sc98": [5.78, 0.57, 9.27], "Sc99": [9.92, 5.15, 7.85], "Sc100": [8.43, 7.24, 2.36], "Sc101": [8.11, 6.07, 5.29], "Sc102": [7.8, 5.11, 10.37], "Sc103": [4.82, 6.47, 9.22], "Sc104": [1.11, 0.87, 6.58], "Sc105": [0.62, 1.41, 3.02], "Ag106": [0.45, 6.93, 8.8]}}, "gap_in_hse06_ev": 5.51, "gap_in_r2scan_ev": 4.25, "levels": [{"charges": "+3/+2", "above_valence_edge_in_hse06_ev": 1.0, "below_conduction_edge_in_hse06_ev": 4.52, "above_valence_edge_in_r2scan_ev": 0.5}, {"charges": "+2/+1", "above_valence_edge_in_hse06_ev": 1.43, "below_conduction_edge_in_hse06_ev": 4.08, "above_valence_edge_in_r2scan_ev": 0.84}, {"charges": "+1/0", "above_valence_edge_in_hse06_ev": 4.92, "below_conduction_edge_in_hse06_ev": 0.59, "above_valence_edge_in_r2scan_ev": 4.04}, {"charges": "0/−1", "above_valence_edge_in_hse06_ev": 4.15, "below_conduction_edge_in_hse06_ev": 1.36, "above_valence_edge_in_r2scan_ev": 3.36}, {"charges": "+1/−1", "above_valence_edge_in_hse06_ev": 4.54, "below_conduction_edge_in_hse06_ev": 0.98, "above_valence_edge_in_r2scan_ev": 3.7}], "vertical_levels": [{"from_charge": "+3", "to_charge": "+2", "above_valence_edge_in_hse06_ev": 2.35, "below_conduction_edge_in_hse06_ev": 3.17}, {"from_charge": "+2", "to_charge": "+3", "above_valence_edge_in_hse06_ev": -0.05, "below_conduction_edge_in_hse06_ev": 5.56, "notes_on_hse06": ["Here it lies within the valence band."]}, {"from_charge": "+2", "to_charge": "+1", "above_valence_edge_in_hse06_ev": 2.79, "below_conduction_edge_in_hse06_ev": 2.73}, {"from_charge": "+1", "to_charge": "+2", "above_valence_edge_in_hse06_ev": 0.31, "below_conduction_edge_in_hse06_ev": 5.21}, {"from_charge": "0", "to_charge": "+1", "above_valence_edge_in_hse06_ev": 3.79, "below_conduction_edge_in_hse06_ev": 1.72}, {"from_charge": "0", "to_charge": "−1", "above_valence_edge_in_hse06_ev": 5.61, "below_conduction_edge_in_hse06_ev": -0.1, "notes_on_hse06": ["Here it lies within the conduction band."]}, {"from_charge": "−1", "to_charge": "0", "above_valence_edge_in_hse06_ev": 2.88, "below_conduction_edge_in_hse06_ev": 2.63}], "u_by_charge_in_hse06_ev": {"+2": 0.44, "+1": 3.49, "0": -0.77}, "states_in_hse06": [{"charge": "+3", "unpaired_electrons": 0, "carriers": "on or beside the defect", "lowest_of_the_charges_tried_at_fermi_levels": "below 1.00 eV", "formation_energy_in_r2scan_ev": 0.35, "correction_included_in_hse06_ev": 1.6, "bonds_of_the_added_Ag": "O at 1.90, O at 1.96, O at 2.02, O at 2.07, O at 2.52, Sc at 2.96 Å", "other_minima": [{"uncorrected_energy_over_this_in_hse06_ev": 0.13, "unpaired_electrons": 0}, {"uncorrected_energy_over_this_in_hse06_ev": 0.27, "unpaired_electrons": 2}], "unpaired_electrons_tried_in_either_method": [0, 2], "starts": {"HSE06": 3, "r²SCAN": 21}, "largest_force_ev_per_angstrom": 0.033, "relaxed_positions_of_atoms_that_moved_over_0.15_angstrom": {"O1": [2.83, 2.88, 10.65], "O2": [1.93, 7.5, 6.17], "O4": [2.73, 7.3, 9.22], "O7": [5.36, 10.39, 2.21], "O9": [8.44, 3.6, 9.09], "O10": [4.09, 4.87, 0.66], "O16": [0.71, 5.57, 4.62], "O27": [9.56, 1.05, 9.97], "O28": [2.19, 2.62, 7.1], "O29": [0.91, 5.52, 10.44], "O30": [1.94, 0.27, 9.96], "O31": [2.03, 5.44, 2.3], "O32": [0.56, 8.87, 8.96], "O33": [4.54, 7.26, 0.6], "O34": [9.83, 8.61, -0.01], "O35": [9.12, 7.32, 4.46], "O36": [3.23, 4.98, 5.77], "O42": [10.27, 6.92, 7.11], "O43": [10.29, 6.64, 2.05], "O44": [6.12, 5.05, 9.17], "O45": [6.29, 7.87, 2.55], "O46": [0.99, 5.19, 7.68], "O48": [4.68, 7.05, 7.31], "O50": [-0.17, 3.29, 9.19], "O51": [6.13, 4.69, 5.93], "O56": [1.27, 7.91, 0.82], "O59": [8.69, 4.66, 6.62], "Sc64": [2.65, 9.48, 9.01], "Sc65": [-0.05, 10.41, 10.31], "Sc66": [5.67, 8.89, 0.8], "Sc68": [5.05, 6.39, 5.4], "Sc69": [5.63, 5.89, 1.82], "Sc70": [2.88, 6.18, 7.29], "Sc71": [3.5, 0.8, 0.42], "Sc73": [2.78, 3.47, 1.85], "Sc76": [0.07, 4.81, 2.75], "Sc88": [2.63, 6.45, 0.57], "Sc89": [10.01, 9.0, 7.48], "Sc92": [-0.55, 6.85, 11.06], "Sc93": [9.08, 2.33, 4.93], "Sc99": [9.89, 4.97, 8.11], "Sc100": [8.29, 7.2, 2.51], "Sc101": [7.95, 5.91, 5.25], "Sc103": [4.8, 6.6, 9.38], "Ag106": [0.82, 7.05, 8.45]}}, {"charge": "+2", "unpaired_electrons": 1, "carriers": "on or beside the defect", "lowest_of_the_charges_tried_at_fermi_levels": "above 1.00 eV and below 1.43 eV", "formation_energy_in_r2scan_ev": 0.85, "correction_included_in_hse06_ev": 0.89, "bonds_of_the_added_Ag": "O at 1.99, O at 2.13, O at 2.17, O at 2.27, O at 2.37, Sc at 2.82 Å", "atoms_with_most_spin": [{"atom": "Ag106", "spin": 0.4}, {"atom": "O42", "spin": 0.22, "from_the_added_atom_angstrom": 2.1, "bonds": "Sc at 2.10, Sc at 2.12, Ag at 2.13, Sc at 2.17 Å"}, {"atom": "O32", "spin": 0.17, "from_the_added_atom_angstrom": 2.0, "bonds": "Ag at 1.99, Sc at 2.04, Sc at 2.06, Sc at 2.15 Å"}, {"atom": "O46", "spin": 0.12, "from_the_added_atom_angstrom": 2.2, "bonds": "Sc at 2.16, Ag at 2.17, Sc at 2.17, Sc at 2.21, Sc at 2.24 Å"}], "other_minima": [{"uncorrected_energy_over_this_in_hse06_ev": 0.11, "unpaired_electrons": 1}], "unpaired_electrons_tried_in_either_method": [1], "starts": {"HSE06": 2, "r²SCAN": 15}, "largest_force_ev_per_angstrom": 0.011, "relaxed_positions_of_atoms_that_moved_over_0.15_angstrom": {"O2": [1.9, 7.51, 6.2], "O32": [0.52, 8.91, 9.01], "O33": [4.27, 7.57, 1.28], "O35": [9.13, 7.33, 4.43], "O36": [3.24, 4.99, 5.76], "O42": [10.17, 6.85, 6.98], "O43": [10.34, 6.65, 2.02], "O48": [4.67, 7.0, 7.29], "O50": [-0.14, 3.26, 9.23], "O51": [6.15, 4.67, 5.92], "O56": [1.25, 7.99, 0.78], "O59": [8.7, 4.55, 6.55], "Sc64": [2.59, 9.47, 9.02], "Sc65": [-0.06, 10.41, 10.28], "Sc68": [5.06, 6.35, 5.42], "Sc70": [2.82, 6.17, 7.29], "Sc76": [0.08, 4.84, 2.72], "Sc89": [9.99, 8.9, 7.5], "Sc92": [-0.56, 6.92, 11.02], "Sc99": [9.89, 4.98, 8.03], "Sc100": [8.35, 7.22, 2.51], "Sc101": [7.99, 5.93, 5.26], "Ag106": [0.77, 6.99, 8.53]}}, {"charge": "+1", "unpaired_electrons": 0, "carriers": "on or beside the defect", "lowest_of_the_charges_tried_at_fermi_levels": "above 1.43 eV and below 4.54 eV", "formation_energy_in_r2scan_ev": 1.69, "correction_included_in_hse06_ev": 0.36, "bonds_of_the_added_Ag": "O at 2.05, O at 2.26, O at 2.29, O at 2.40, Sc at 2.67, Sc at 2.67 Å", "unpaired_electrons_tried_in_either_method": [0, 2], "starts": {"HSE06": 2, "r²SCAN": 13}, "largest_force_ev_per_angstrom": 0.033, "relaxed_positions_of_atoms_that_moved_over_0.15_angstrom": {"O9": [8.47, 3.58, 9.07], "O14": [6.75, 7.38, 5.74], "O29": [0.95, 5.51, 10.51], "O32": [0.52, 8.95, 8.99], "O34": [9.78, 8.61, 0.05], "O35": [9.17, 7.48, 4.35], "O43": [10.34, 6.64, 2.07], "O50": [-0.14, 3.24, 9.22], "O56": [1.23, 7.94, 0.79], "Sc64": [2.56, 9.46, 9.01], "Sc68": [5.11, 6.33, 5.48], "Sc70": [2.74, 6.25, 7.33], "Sc76": [0.13, 4.84, 2.74], "Sc92": [-0.58, 6.83, 11.07], "Sc99": [9.87, 4.99, 7.9], "Sc100": [8.35, 7.26, 2.51], "Sc101": [8.22, 6.1, 5.38], "Ag106": [0.7, 6.93, 8.73]}}, {"charge": "0", "unpaired_electrons": 1, "carriers": "on or beside the defect", "formation_energy_in_r2scan_ev": 5.73, "bonds_of_the_added_Ag": "O at 2.09, O at 2.37, O at 2.44, O at 2.44, Sc at 2.59, Sc at 2.63 Å", "atoms_with_most_spin": [{"atom": "Ag106", "spin": 0.25}, {"atom": "Sc99", "spin": 0.2, "from_the_added_atom_angstrom": 2.6, "bonds": "O at 2.06, O at 2.10, O at 2.18, O at 2.19, O at 2.38, O at 2.48, Ag at 2.63 Å"}, {"atom": "Sc92", "spin": 0.1, "from_the_added_atom_angstrom": 2.6, "bonds": "O at 2.02, O at 2.07, O at 2.12, O at 2.19, O at 2.29, O at 2.40, Ag at 2.59 Å"}], "other_minima": [{"uncorrected_energy_over_this_in_hse06_ev": 0.18, "unpaired_electrons": 1}], "unpaired_electrons_tried_in_either_method": [1], "starts": {"HSE06": 2, "r²SCAN": 13}, "largest_force_ev_per_angstrom": 0.031, "relaxed_positions_of_atoms_that_moved_over_0.15_angstrom": {"O9": [8.4, 3.52, 9.12], "O14": [6.75, 7.38, 5.76], "O25": [2.43, 10.19, 7.14], "O27": [9.56, 1.06, 9.96], "O28": [2.3, 2.48, 6.72], "O29": [0.99, 5.43, 10.64], "O32": [0.64, 9.09, 8.92], "O33": [4.28, 7.58, 1.31], "O35": [9.15, 7.51, 4.33], "O43": [10.33, 6.64, 2.06], "O50": [-0.17, 3.29, 9.21], "O56": [1.22, 7.92, 0.76], "O61": [8.93, 6.3, 9.42], "Sc64": [2.6, 9.51, 8.97], "Sc68": [5.09, 6.35, 5.49], "Sc70": [2.68, 6.25, 7.34], "Sc76": [0.14, 4.84, 2.74], "Sc81": [5.53, 9.22, 3.9], "Sc92": [-0.62, 6.76, 11.03], "Sc100": [8.34, 7.25, 2.5], "Sc101": [8.23, 6.1, 5.4], "Sc102": [7.66, 5.04, 10.4], "Ag106": [0.67, 7.01, 8.8]}}, {"charge": "−1", "unpaired_electrons": 0, "carriers": "on or beside the defect", "lowest_of_the_charges_tried_at_fermi_levels": "above 4.54 eV", "formation_energy_in_r2scan_ev": 9.09, "correction_included_in_hse06_ev": -0.21, "bonds_of_the_added_Ag": "O at 2.08, O at 2.23, Sc at 2.56, Sc at 2.58, Sc at 2.75, Sc at 2.84 Å", "other_minima": [{"uncorrected_energy_over_this_in_hse06_ev": 0.35, "unpaired_electrons": 0}], "unpaired_electrons_tried_in_either_method": [0], "starts": {"HSE06": 2, "r²SCAN": 14}, "largest_force_ev_per_angstrom": 0.038, "relaxed_positions_of_atoms_that_moved_over_0.15_angstrom": {"O2": [1.84, 7.54, 6.14], "O4": [3.07, 7.61, 9.53], "O5": [10.49, 0.21, 7.75], "O7": [5.39, 10.5, 2.19], "O9": [8.17, 3.28, 9.25], "O12": [4.26, 10.23, 10.2], "O13": [6.61, 3.99, 1.22], "O14": [6.75, 7.43, 5.83], "O20": [5.28, 2.51, 8.22], "O22": [0.42, 2.85, 1.63], "O25": [2.37, 10.15, 7.1], "O26": [10.62, 2.29, 6.18], "O27": [9.56, 1.02, 9.97], "O28": [2.3, 2.34, 6.33], "O29": [0.87, 5.21, 11.23], "O31": [2.36, 5.38, 2.44], "O32": [0.62, 9.05, 8.89], "O34": [9.77, 8.58, -0.01], "O35": [9.09, 7.48, 4.39], "O36": [3.29, 5.07, 5.74], "O41": [11.14, -0.15, 1.25], "O43": [10.31, 6.57, 2.1], "O46": [0.95, 4.76, 7.31], "O47": [1.66, 0.36, 4.5], "O50": [-0.29, 3.44, 9.23], "O51": [6.16, 4.71, 6.0], "O53": [4.3, 10.57, 4.9], "O54": [9.88, 3.69, 3.73], "O56": [1.18, 7.84, 0.75], "O57": [7.54, 5.43, 3.48], "O58": [1.74, 3.06, 3.78], "O59": [8.7, 4.4, 6.63], "O60": [4.8, 5.58, 3.63], "O61": [8.93, 6.22, 9.42], "Sc64": [2.61, 9.55, 8.96], "Sc68": [5.1, 6.4, 5.55], "Sc70": [2.53, 6.12, 7.28], "Sc74": [0.95, 3.76, 5.57], "Sc75": [6.25, 1.83, 1.86], "Sc76": [0.25, 4.76, 2.66], "Sc77": [2.64, 6.4, 4.08], "Sc78": [9.98, 2.67, 0.06], "Sc81": [5.51, 9.27, 3.86], "Sc84": [1.49, 4.25, 9.52], "Sc85": [8.29, 3.81, 2.47], "Sc88": [2.72, 6.6, 0.7], "Sc90": [0.14, 8.63, 2.18], "Sc92": [-0.65, 6.57, 11.07], "Sc93": [9.03, 2.31, 4.94], "Sc95": [3.3, 1.61, 4.23], "Sc96": [3.86, 3.36, 6.9], "Sc97": [4.7, 3.71, 10.04], "Sc98": [5.88, 0.69, 9.27], "Sc99": [10.09, 5.2, 7.87], "Sc100": [8.34, 7.2, 2.54], "Sc101": [8.15, 6.04, 5.48], "Sc102": [7.6, 4.97, 10.41], "Sc104": [0.87, 0.67, 6.39], "Sc105": [0.62, 1.28, 2.91], "Ag106": [0.96, 7.01, 9.1]}}]}